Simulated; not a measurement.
{"formula": "Ag2HgGeSeS3", "space_group": "Cm", "property": "surface energy and band edges", "of": {"face": "(1 1 -1)", "terminations": ["Hg, with S at 0.70 Å beneath it as cut", "S, with Ag at 0.36 Å and S at 1.22 Å beneath it as cut"]}, "method": {"name": "r²SCAN on a slab", "program": "dft"}, "notes": ["The cut breaks 5.4 Ag–S (2.51 to 2.54 Å) and 5.4 Hg–S (2.62 Å) bonds per nm², for the two new faces together.", "The slab's two sides differ, so its energy and stress are their means, and any pair of numbers is in the order of the terminations.", "The slab is bare and stoichiometric. A learned potential (PET-OMat) chose its cut.", "The values leave out spin–orbit coupling.", "The remaining notes are on the crystal's structure and ground state.", "r²SCAN puts Cu's and Ag's filled d levels too high, so such a compound's gap is typically 0.6 to 1.1 eV too narrow, and can close."], "caution": "Some of these results are doubtful; see the notes after them.", "values": {"mean_surface_energy_J_per_m2": null, "ionisation_energy_eV": null, "electron_affinity_eV": null}, "structure": {"cell": {"a": 8.126, "b": 7.978, "c": 7.123, "beta": 124.17}, "sites": [["Ag", "4b", 0, 0.2253, 0], ["Hg", "2a", 0.4688, 0, 0.4895], ["Ge", "2a", 0.9711, 0, 0.4808], ["Se", "2a", 0.3238, 0, 0.7404], ["S", "2a", 0.8569, 0, 0.7018], ["S", "4b", 0.369, 0.2762, 0.2513]], "relaxed_in": "r²SCAN", "starting_structure": "a calculated one from the Open Quantum Materials Database", "slab": {"atoms": 64, "thickness_A": 20.4, "surface_cell": {"a": 7.19, "b": 10.69, "gamma": 76.3}}}, "ground_state": {"method": "r²SCAN", "program": "dft", "energy_above_hull_meV_per_atom": 14, "magnetic_order": "none"}, "notes_on_the_results": {"notes": ["As cut, the slab seems to have an electric field inside, from a polar cut or from charge that passes between its sides, and it wasn't relaxed. Another termination of this face needn't have one. Such a field tilts a slab's levels, and makes its energy depend on its thickness. So its figures are unreliable, and none is given as a value."], "on_the_method": {"known_error": "None applies, since it gives no value."}}, "run_times": {"this_property": ["The learned potential PET-OMat, first guess at the structure, which DFT may not use (8 atoms): 9 s on 4 vCPUs (AMD EPYC).", "The learned potential PET-OMat, screening and relaxations of candidate slabs, 4 runs (at most 128 atoms): from 43 s (1 face) to 7.8 min (14 faces) on 16 vCPUs, summing to 11 min.", "r²SCAN single point, 19 runs: from 21 s (16 atoms, 84 k-points) to 4.8 min (64 atoms, 40 k-points, cell with vacuum) on 16 vCPUs (AMD EPYC), summing to 35 min.", "r²SCAN single point, 3 runs: from 21 s (8 atoms, 150 k-points) to 68 s (24 atoms, 16 k-points, cell with vacuum) on 4 vCPUs (AMD EPYC), summing to 1.9 min.", "r²SCAN relaxation in a fixed cell, 6 runs (cell with vacuum): from 60 s (24 atoms, 16 k-points, 7 steps) to 4.3 min (64 atoms, 12 k-points, 7 steps) on 16 vCPUs (AMD EPYC), summing to 15 min.", "r²SCAN single point with band energies, 3 runs (cell with vacuum): from 73 s (40 atoms, 16 k-points, bands at 20 k-points) to 3.0 min (64 atoms, 12 k-points, bands at 17 k-points) on 16 vCPUs (AMD EPYC), summing to 6.9 min.", "r²SCAN single point with band energies, 2 runs (8 atoms, bands at 1 k-point): 15 s (75 k-points) and 19 s (100 k-points) on 4 vCPUs (AMD EPYC).", "HSE06 single point with band energies (8 atoms, 75 k-points, bands at 2 k-points): 54 s on 16 vCPUs (AMD EPYC).", "HSE06 single point (48 atoms, 6 k-points, cell with vacuum): 65 min on 16 vCPUs (AMD EPYC).", "Together these used 36 vCPU-hours.", "These runs were for 5 cuts of its faces together."]}}